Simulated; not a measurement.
{"material": "amorphous SiO₂/largely crystalline HfO₂ with an oxide layer of 50% Al and 50% Sn", "family": "dipole layers between amorphous silica and largely crystalline hafnia", "design": {"dopant": "Al", "codopant": "Sn", "share": 50}, "added_cations_1e14_per_cm2": {"Al": 3.63, "Sn": 3.63}, "method": "Learned potentials made this structure. NEP89 quenched the two films, and PET-MAD relaxed them, and then, with every mass set to 25 u, melted the middle of the stack at 5000 K, held it at 3200 K for 4.5 ps, cooled it to 1400 K in 9 ps and then to 100 K, and relaxed it. r²SCAN at 500 eV (PAW, Γ point, dipole correction) then relaxed it for up to 12 steps, towards 0.12 eV/Å. Atoms tagged 0 stayed where the potentials put them, and those tagged 2 moved as one body. The undoped stacks' and crystalline oxides' values were calculated beforehand in the DFT code, with the same PAW files. A threshold shift is the vacuum step of a blank, which is the same stack with a layer of HfO₂, less this stack's.", "check_against_measurements": "This method missed its check: for six elements, differences between mean shifts were 0.32 V off, where 0.25 was allowed and predicting no change gives 0.44. That supports a large change's direction, and not its size. The other quantities are unchecked. Measured with Al alone, in other stacks: +40 mV for each 10¹⁴/cm² (Suarez-Segovia et al., IEEE Electron Device Letters), and +0.12 V for 0.56 nm of its oxide (Zheng et al., IEEE Transactions on Electron Devices, 2022). No measured shift was compared for Sn.", "limits": "There is no silicon channel, gate metal or fixed charge, and the layer was put at the interface by hand. The potentials have no explicit long-range electrostatics. PET-MAD's energies favour large dipoles more than r²SCAN's do, so it probably exaggerates differences between layers. The slab's free faces can set its gap. The melt's height is fixed by an assumed volume for each oxide, which the added thickness mostly repeats.", "note": "This is one small glass. Its step scatters from glass to glass by 0.6 to 1.2 V, depending on the layer, so only the mean of many is a prediction. A state's shares are as the DFT code divides it among the atoms, and another division would give other shares.", "zero_of_the_shifts": "The blank only adds HfO₂ to HfO₂, which should shift nothing, yet its vacuum step lies 0.26 ± 0.05 V from that of the stack with no layer, for an unknown cause. So the zero of these shifts is unsure by about that much, and those from the blank were mostly more negative than the measured ones.", "threshold_shift_of_all_cells_V": {"mean": 0.034, "standard_error": 0.079, "cells": 118, "mean_from_the_stack_with_no_layer": 0.298}, "r2SCAN": {"vacuum_step_hafnia_less_silica_eV": -2.344, "slab_gap_eV": 3.34, "highest_filled_state_shares": {"O": 0.96, "Si": 0.01, "Hf": 0.01, "Sn": 0.01, "Al": 0.02}, "lowest_empty_state_shares": {"O": 0.52, "Si": 0.0, "Hf": 0.28, "Sn": 0.19, "Al": 0.01}, "threshold_shift_V": 1.328, "largest_force_left_eV_per_angstrom": 0.116, "dopants": {"Al": {"effective_coordination_number": 3.88, "oxygen_bond_angstrom": 1.762, "share_of_its_oxygens_on_Si": 0.36, "share_of_its_oxygens_on_Hf": 0.57}, "Sn": {"effective_coordination_number": 4.68, "oxygen_bond_angstrom": 2.021, "share_of_its_oxygens_on_Si": 0.21, "share_of_its_oxygens_on_Hf": 0.68}}, "Si_O_Si_bridges": 44, "oxygens_on_one_Si": 8, "O_O_bonds": 0}, "structure_from_the_learned_potentials": {"cell_angstrom": [10.5, 10.5, 29.0], "elements": "O Si O O O Si Si Si Si O O Si O O O O Si O O O O O O Si O Si O O O O O Si O O O O Si O O Si O O Si O Si Si O O O Si Si Si Si O Si Si O Si O O O Si Si O O O O O O O O O O Hf O O O Hf Hf Hf O O O Hf O O O O Hf Hf Hf Hf O Hf Hf O O O O O Hf Hf O O O Hf Hf Hf O O O O O O O Hf O O O O O O O Hf O O Hf Hf Hf O O Hf O O O O Hf O O O O O O Hf O O Sn Al O O Al Sn Al Sn O O O O O O Sn O O Al O O", "tags": "1001110111111100000110001101011101111010101110000101000111010000011100012222111221212111111121221122212122212222111211122112121221112211221122121111111111111111111111", "positions_angstrom": [[6.606, 1.975, 13.346], [4.524, 10.298, 5.884], [1.972, 4.996, 6.43], [3.158, 10.172, 10.015], [1.618, 4.322, 10.25], [3.458, 2.726, 12.268], [3.104, 3.962, 7.001], [10.012, 6.074, 11.968], [5.793, 8.853, 11.228], [0.801, 9.097, 9.894], [9.401, 6.374, 15.725], [2.032, 9.35, 10.909], [4.081, 1.269, 12.608], [7.672, 2.679, 10.246], [4.598, 0.019, 7.522], [3.506, 0.895, 5.221], [0.924, 6.164, 6.896], [7.426, 4.479, 6.278], [9.435, 8.549, 8.594], [10.258, 4.484, 11.919], [6.975, 7.753, 11.263], [1.912, 10.171, 6.826], [0.801, 6.593, 8.465], [9.848, 1.529, 6.229], [0.321, 7.025, 12.987], [7.064, 6.259, 11.908], [3.828, 8.836, 5.66], [8.806, 1.255, 12.302], [4.62, 3.964, 6.334], [4.007, 3.707, 13.379], [3.833, 5.796, 10.783], [0.067, 7.731, 9.395], [3.237, 8.404, 8.179], [4.569, 8.132, 11.988], [6.099, 10.195, 12.093], [3.253, 6.301, 13.34], [5.518, 0.782, 13.16], [7.57, 10.186, 7.478], [10.323, 2.312, 10.488], [2.565, 8.672, 6.705], [8.232, 0.557, 14.956], [9.697, 3.078, 6.635], [8.851, 1.637, 10.718], [2.252, 7.757, 11.219], [3.465, 6.958, 11.876], [2.15, 1.126, 6.104], [9.974, 0.565, 7.542], [9.91, 5.659, 6.512], [6.497, 2.114, 6.865], [3.218, 4.488, 10.052], [7.138, 0.727, 6.294], [8.168, 1.721, 13.739], [8.919, 4.444, 6.984], [8.658, 4.427, 8.602], [4.135, 9.626, 8.807], [7.363, 4.119, 9.537], [5.46, 9.178, 9.654], [0.746, 3.404, 11.236], [6.092, 4.233, 8.48], [1.728, 10.108, 12.274], [2.488, 2.455, 7.0], [8.942, 10.105, 8.36], [6.124, 3.7, 6.936], [1.508, 7.546, 6.222], [8.492, 1.073, 5.449], [7.13, 5.212, 10.676], [8.708, 0.299, 9.816], [9.928, 6.791, 10.535], [3.309, 4.565, 8.466], [6.03, 0.002, 5.348], [0.724, 1.404, 5.372], [3.899, 3.184, 10.754], [3.632, 2.774, 21.961], [5.382, 3.89, 22.242], [0.135, 5.3, 21.76], [5.375, 5.261, 23.711], [0.198, 4.074, 18.22], [3.587, 10.498, 19.581], [5.602, 8.277, 18.236], [7.135, 1.307, 23.352], [7.132, 0.051, 21.77], [1.891, 4.039, 20.083], [1.881, 0.011, 23.724], [6.913, 9.367, 15.663], [7.129, 8.024, 21.952], [5.407, 9.354, 20.094], [8.81, 8.987, 16.542], [4.075, 1.115, 17.507], [0.277, 5.431, 19.678], [1.92, 2.93, 18.182], [7.141, 0.444, 19.618], [9.991, 0.023, 16.052], [3.62, 5.301, 21.76], [8.757, 3.132, 18.192], [8.886, 3.889, 22.245], [8.879, 5.264, 23.712], [7.63, 8.426, 14.114], [5.514, 4.16, 20.142], [8.887, 0.012, 23.722], [5.382, 0.012, 23.725], [5.38, 9.142, 22.252], [3.703, 5.205, 19.679], [3.629, 0.05, 21.768], [5.388, 0.206, 14.692], [0.134, 2.774, 21.963], [3.626, 6.552, 23.346], [1.882, 3.892, 22.248], [0.035, 0.044, 19.66], [0.134, 0.052, 21.764], [0.128, 8.026, 21.956], [5.386, 2.454, 23.771], [1.874, 7.704, 23.775], [7.452, 7.319, 19.192], [5.169, 1.343, 19.842], [8.86, 4.342, 20.088], [3.633, 1.305, 23.352], [2.107, 6.49, 19.473], [6.746, 7.515, 16.684], [8.846, 9.584, 20.135], [1.885, 2.454, 23.779], [5.38, 7.702, 23.774], [5.0, 9.105, 16.442], [1.835, 1.267, 19.257], [7.127, 6.555, 23.341], [6.863, 9.984, 17.969], [7.125, 5.3, 21.756], [1.654, 8.028, 18.155], [8.88, 9.142, 22.248], [0.134, 1.303, 23.352], [1.739, 9.339, 20.135], [2.588, 10.339, 15.268], [8.55, 7.03, 17.351], [7.136, 2.775, 21.958], [8.876, 7.704, 23.772], [1.912, 6.891, 16.615], [9.892, 2.071, 16.803], [1.878, 9.142, 22.249], [3.628, 8.025, 21.961], [6.875, 2.334, 18.223], [9.066, 1.521, 19.424], [1.879, 5.262, 23.722], [8.883, 2.455, 23.778], [0.482, 9.792, 17.787], [0.128, 6.556, 23.345], [8.521, 6.2, 12.664], [10.256, 7.055, 18.643], [6.98, 5.476, 19.645], [1.479, 10.3, 13.956], [8.862, 3.064, 14.304], [3.807, 3.645, 18.331], [5.102, 2.354, 18.393], [2.353, 5.422, 15.375], [4.656, 5.238, 13.847], [9.426, 7.638, 14.243], [0.815, 4.788, 14.366], [1.911, 3.366, 16.237], [1.8, 2.685, 12.27], [3.504, 8.877, 18.38], [5.995, 5.842, 12.993], [7.894, 4.993, 17.84], [0.208, 3.061, 15.058], [4.273, 5.308, 15.555], [0.178, 9.217, 14.648], [4.092, 0.036, 16.009], [5.036, 6.433, 18.971], [0.461, 1.175, 14.527]]}, "structure_after_r2SCAN": {"cell_angstrom": [10.5, 10.5, 29.0], "elements": "O Si O O O Si Si Si Si O O Si O O O O Si O O O O O O Si O Si O O O O O Si O O O O Si O O Si O O Si O Si Si O O O Si Si Si Si O Si Si O Si O O O Si Si O O O O O O O O O O Hf O O O Hf Hf Hf O O O Hf O O O O Hf Hf Hf Hf O Hf Hf O O O O O Hf Hf O O O Hf Hf Hf O O O O O O O Hf O O O O O O O Hf O O Hf Hf Hf O O Hf O O O O Hf O O O O O O Hf O O Sn Al O O Al Sn Al Sn O O O O O O Sn O O Al O O", "tags": "1001110111111100000110001101011101111010101110000101000111010000011100012222111221212111111121221122212122212222111211122112121221112211221122121111111111111111111111", "positions_angstrom": [[6.526, 2.027, 13.269], [4.524, 10.298, 5.884], [1.972, 4.996, 6.43], [3.167, 10.21, 9.996], [1.589, 4.37, 10.241], [3.408, 2.753, 12.238], [3.104, 3.962, 7.001], [9.989, 6.067, 11.929], [5.787, 8.848, 11.216], [0.831, 9.091, 9.814], [9.346, 6.428, 15.649], [2.011, 9.406, 10.852], [4.024, 1.284, 12.528], [7.65, 2.664, 10.214], [4.598, 0.019, 7.522], [3.506, 0.895, 5.221], [0.924, 6.164, 6.896], [7.426, 4.479, 6.278], [9.435, 8.549, 8.594], [10.183, 4.471, 11.858], [6.957, 7.736, 11.244], [1.912, 10.171, 6.826], [0.801, 6.593, 8.465], [9.848, 1.529, 6.229], [0.302, 7.023, 12.944], [7.038, 6.244, 11.888], [3.828, 8.836, 5.66], [8.767, 1.296, 12.275], [4.62, 3.964, 6.334], [3.952, 3.711, 13.376], [3.802, 5.842, 10.771], [0.066, 7.731, 9.37], [3.237, 8.404, 8.179], [4.586, 8.142, 12.033], [6.088, 10.221, 12.038], [3.221, 6.308, 13.321], [5.464, 0.814, 13.069], [7.57, 10.186, 7.478], [10.31, 2.307, 10.438], [2.565, 8.672, 6.705], [8.12, 0.617, 14.886], [9.697, 3.078, 6.635], [8.836, 1.639, 10.683], [2.259, 7.84, 11.255], [3.455, 6.999, 11.87], [2.15, 1.126, 6.104], [9.974, 0.565, 7.542], [9.91, 5.659, 6.512], [6.497, 2.114, 6.865], [3.19, 4.53, 10.042], [7.138, 0.727, 6.294], [8.084, 1.779, 13.677], [8.919, 4.444, 6.984], [8.658, 4.427, 8.602], [4.135, 9.626, 8.807], [7.36, 4.112, 9.52], [5.444, 9.144, 9.651], [0.708, 3.418, 11.186], [6.092, 4.233, 8.48], [1.612, 10.216, 12.158], [2.488, 2.455, 7.0], [8.942, 10.105, 8.36], [6.124, 3.7, 6.936], [1.508, 7.546, 6.222], [8.492, 1.073, 5.449], [7.127, 5.189, 10.677], [8.705, 0.278, 9.825], [9.913, 6.81, 10.518], [3.309, 4.565, 8.466], [6.03, 0.002, 5.348], [0.724, 1.404, 5.372], [3.866, 3.229, 10.745], [3.501, 2.87, 21.808], [5.251, 3.987, 22.09], [0.004, 5.397, 21.608], [5.245, 5.358, 23.558], [0.049, 4.166, 18.076], [3.455, 10.558, 19.414], [5.453, 8.302, 18.083], [7.004, 1.404, 23.199], [7.002, 0.147, 21.617], [1.754, 4.111, 19.937], [1.75, 0.108, 23.571], [6.801, 9.379, 15.533], [6.999, 8.121, 21.8], [5.271, 9.412, 19.939], [8.692, 9.048, 16.455], [3.968, 1.077, 17.341], [0.157, 5.511, 19.53], [1.74, 2.993, 18.051], [7.001, 0.5, 19.449], [9.877, 0.075, 15.932], [3.49, 5.398, 21.608], [8.626, 3.179, 18.033], [8.755, 3.986, 22.092], [8.748, 5.36, 23.559], [7.581, 8.46, 14.003], [5.398, 4.237, 20.01], [8.757, 0.108, 23.569], [5.252, 0.108, 23.572], [5.249, 9.238, 22.099], [3.588, 5.224, 19.514], [3.498, 0.146, 21.615], [5.309, 0.237, 14.596], [0.004, 2.871, 21.81], [3.495, 6.649, 23.193], [1.752, 3.988, 22.096], [-0.095, 0.106, 19.508], [0.003, 0.148, 21.611], [-0.002, 8.122, 21.803], [5.255, 2.551, 23.619], [1.744, 7.801, 23.623], [7.307, 7.372, 19.069], [5.037, 1.404, 19.664], [8.728, 4.404, 19.943], [3.503, 1.401, 23.199], [2.002, 6.516, 19.255], [6.645, 7.543, 16.547], [8.721, 9.648, 19.984], [1.754, 2.55, 23.626], [5.249, 7.798, 23.621], [4.87, 9.058, 16.266], [1.701, 1.33, 19.113], [6.996, 6.651, 23.188], [6.716, 10.024, 17.811], [6.994, 5.397, 21.604], [1.535, 8.078, 17.986], [8.75, 9.239, 22.095], [0.004, 1.4, 23.199], [1.608, 9.407, 19.992], [2.499, 10.277, 15.097], [8.448, 7.112, 17.233], [7.006, 2.872, 21.805], [8.745, 7.801, 23.62], [1.775, 6.988, 16.42], [9.852, 2.114, 16.718], [1.747, 9.239, 22.096], [3.497, 8.121, 21.809], [6.742, 2.375, 18.04], [8.926, 1.586, 19.282], [1.748, 5.359, 23.57], [8.753, 2.551, 23.626], [0.375, 9.846, 17.65], [-0.002, 6.653, 23.193], [8.499, 6.203, 12.644], [10.143, 7.145, 18.531], [6.862, 5.522, 19.478], [1.354, 10.333, 13.833], [8.77, 3.113, 14.274], [3.664, 3.625, 18.209], [4.963, 2.347, 18.168], [2.282, 5.501, 15.213], [4.633, 5.227, 13.841], [9.362, 7.652, 14.136], [0.747, 4.825, 14.231], [1.827, 3.436, 16.119], [1.753, 2.726, 12.246], [3.372, 8.924, 18.236], [5.969, 5.826, 12.977], [7.774, 5.041, 17.694], [0.149, 3.114, 14.939], [4.189, 5.332, 15.535], [0.034, 9.275, 14.516], [3.98, -0.002, 15.857], [4.898, 6.452, 18.769], [0.391, 1.223, 14.443]]}, "run_times": ["melt and quench of 2 cells with the learned potential PET-MAD, 64 runs (166 atoms): 2,218 to 4,771 s each on 4 vCPUs (AMD EPYC, Intel Xeon).", "r²SCAN relaxation, 128 runs (166 atoms): 93 to 1,556 s each on 16 vCPUs (AMD EPYC, Intel Xeon).", "HSE06 single point, 4 runs (166 atoms): 420 to 564 s each on 16 vCPUs (AMD EPYC)."]}